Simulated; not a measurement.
{"formula": "Mg2CoRh5B2", "space_group": "P4/mbm", "property": "magnetic ground state among collinear orders", "method": {"name": "r²SCAN", "program": "dft", "known_error": "On metals of V to Ni other than oxides and halides in our tests, it told rightly whether a magnet has a net moment or is an antiferromagnet in 82 of 96, made strong magnets' net moments 14% too large on average, and gave moments to 13 of 22 that have no magnetic order. Its competing phases and elements may have used one too. Put on one zero, their energies agreed within 0.13 meV per atom in nine of ten, but about one magnetic run in fifty ended in another state."}, "notes": ["The moments are spins alone, and a site's is that within a sphere whose radius is about 0.4 of its atom's shortest bond.", "A label such as Rh1 counts that element's sites, in the structure's order.", "Moments that are too large can reverse the polarisation's sign, as they do in iron.", "In our tests r²SCAN made most magnetic metals' net moments too large, a few by over half. A weak moment can be several times too large, and even a large one may not be real."], "caution": "Some of these results are doubtful; see the notes after them.", "values": {"magnetic_order": "ferromagnetic", "kind_of_order_is_decided_in_this_method": true, "net_moment_μB_per_formula_unit": 3.2, "magnetisation_T": 0.3, "site_moments_μB": {"Co": 2.32, "Rh1": 0.07, "Rh2": 0.22}, "spin_polarisation_at_fermi_level_percent": -26, "list_of_orders": [{"order": "parallel spins", "energy_meV_per_magnetic_atom": 0}, {"order": "spins opposed in half of the Co–Co pairs at 2.90 Å and none at 6.58 Å", "energy_meV_per_magnetic_atom": 9.6}, {"order": "spins opposed in all of the Co–Co pairs at 2.90 Å and none at 6.58 Å", "energy_meV_per_magnetic_atom": 13.4}, {"order": "spins opposed in all of the Co–Co pairs at 2.90 Å and half at 6.58 Å", "energy_meV_per_magnetic_atom": 20}]}, "structure": {"cell": {"a": 9.312, "c": 2.901}, "sites": [["Mg", "4g", 0.1761, 0.6761, 0], ["Co", "2a", 0, 0, 0], ["Rh", "2c", 0, 0.5, 0.5], ["Rh", "8j", 0.0712, 0.2151, 0.5], ["B", "4g", 0.3734, 0.8734, 0]], "relaxed_in": "r²SCAN", "starting_structure": "a calculated one from the Materials Cloud three-dimensional crystals database, as copied in the data set Massive Atomic Diversity"}, "ground_state": {"method": "r²SCAN", "program": "dft", "energy_above_hull_meV_per_atom": 0}, "notes_on_the_results": {"notes": ["By their coarse meshes of k-points, the list's energies can be several meV off.", "The polarisation is averaged over about 0.1 eV, and is negative since it favours the minority spin.", "This is the lowest state found from eight collinear starts. The list's distances and energies, per Co, are from rougher runs with fewer k-points, on the structure relaxed from parallel spins. With the two compared states relaxed and with the full k-points, the best other state of short period lies 6.9 meV per Co higher. An order that turns over less often, as with two layers up and two down, lies closer to parallel spins, at +5.4 meV per Co with the full k-points, but isn't counted as the best other state. The list leaves out further states, from +28 up."]}}